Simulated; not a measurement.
{"formula": "LaMnNi2", "space_group": "R-3m", "property": "magnetic ground state among collinear orders", "method": {"name": "r²SCAN", "program": "dft", "known_error": "On metals of V to Ni other than oxides and halides in our tests, it told rightly whether a magnet has a net moment or is an antiferromagnet in 82 of 96, made strong magnets' net moments 14% too large on average, and gave moments to 13 of 22 that have no magnetic order. Its competing phases and elements may have used any of our builds. Put on one zero, their energies agreed within 0.13 meV per atom in nine of ten, but about one magnetic run in fifty ended in another state."}, "notes": ["The moments are spins alone, and a site's is that within a sphere whose radius is about 0.4 of its atom's shortest bond.", "Plain r²SCAN's moments in the antiferromagnetic metals that we tested were about right where the measured ones are large, but 1 to 2 μB too high where those are about 2 μB or less. Plain r²SCAN also gives moments, small or large, to many metals that have no magnetic order."], "caution": "Some of these results are doubtful; see the notes after them.", "structure": {"cell": {"a": 4.192, "c": 14.534}, "sites": [["La", "3a", 0, 0, 0], ["Mn", "3b", 0, 0, 0.5], ["Ni", "6c", 0, 0, 0.1957]], "relaxed_in": "r²SCAN", "starting_structure": "a calculated one from the Alexandria database"}, "values": {"magnetic_order": "antiferromagnetic", "kind_of_order_is_decided_in_this_method": true, "net_moment_μB_per_formula_unit": 0.0, "site_moments_μB": {"Mn": [3.62, -3.62], "Ni": [0.12, -0.12]}, "list_of_orders": [{"order": "the ground state's order (spins opposed in 2/3 of the Mn–Mn pairs at 4.22 Å, 1/3 at 5.36 Å and all at 6.82 Å)", "energy_meV_per_magnetic_atom": -118}, {"order": "spins opposed in 2/3 of the Mn–Mn pairs at 4.22 Å, 1/3 at 5.36 Å and 2/3 at 6.82 Å", "energy_meV_per_magnetic_atom": -95}, {"order": "spins opposed in 2/3 of the Mn–Mn pairs at 4.22 Å, 2/3 at 5.36 Å and none at 6.82 Å", "energy_meV_per_magnetic_atom": -92}, {"order": "spins opposed in 2/3 of the Mn–Mn pairs at 4.22 Å, 2/3 at 5.36 Å and 1/3 at 6.82 Å", "energy_meV_per_magnetic_atom": -80}, {"order": "parallel spins", "energy_meV_per_magnetic_atom": 0}]}, "ground_state": {"method": "r²SCAN", "program": "dft", "energy_above_hull_meV_per_atom": 28}, "notes_on_the_results": {"notes": ["By their coarse meshes of k-points, the list's energies can be several meV off.", "Spins are opposed in 2/3 of the Mn–Mn pairs at 4.19 Å and in 1/3 at 5.42 Å. The spins form alternating (101) layers, 3.5 Å apart.", "This is the lowest state found from six collinear starts. The list's distances and energies, per Mn, are from rougher runs with fewer k-points, on the structure relaxed from parallel spins. With the two compared states relaxed and with the full k-points, this state lies 120 meV per Mn below parallel spins. The list leaves out further states, from +27 up.", "In its magnetic order, a distortion strains the crystal by up to 0.8% and shifts atoms by up to 0.02 Å, which is averaged out in the structure that is given."]}}